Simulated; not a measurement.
{"formula": "Ba2Zn5In", "space_group": "Cmcm", "property": "orbital make-up of the electronic states", "method": {"name": "r²SCAN, with Löwdin's projections of the states", "program": "our DFT code", "known_error": "In our tests on 61 crystals, our DFT code and VASP agreed within 0.05 eV on a centre and 1 point on a share nine times in ten, but another choice of orbitals often changes a share by 10 to 60% of itself, and typically moves a centre by 0.1 eV, or by 0.3 for an early metal's d and 0.7 for a metal's p."}, "notes": ["Our DFT code projects the states on free atoms' orbitals, made orthogonal by Löwdin's method, and our own script averages over energy, so counts and shares are approximate.", "A shell's centre is the mean energy of the middle 80% of its filled states, over all its element's atoms, and its marks are the means around their 10% and 90% points. Its count includes its share of the bonds, so a formally empty shell has one too.", "In our tests against measurement (in arXiv:1505.05245 and arXiv:2007.11150), r²SCAN put the d states of Zn and Cd 1.6 to 3.2 eV too high.", "Energies are from the Fermi level, and states are counted down to −17 eV. A shell may have gaps between its marks, so its centre is a mean and needn't be a level. Weight in a distant band can pull a mark far out, and the centre too.", "Densities of states are of both spins, and are converged to about 5%, except beside narrow peaks and in dips. Those at the Fermi level are averaged over about 0.1 eV, so beside a steep edge they take in its tail.", "The rest of the states lies in shells that aren't named, such as most elements' outer s, or in no orbital, as between the atoms. Most metals' empty p shells aren't projected on, so their neighbours' counts and shares take in part of that weight.", "The empty d shell of Ba is projected on for the shares, and not for the counts.", "The d shell of Ba is wide enough to take in part of the neighbours' states, so its weight at the Fermi level can be too high.", "These states are calculated without spin–orbit coupling, which would split Ba 5p and In 5p."], "structure": {"cell": {"a": 4.624, "b": 18.319, "c": 9.614}, "sites": [["Ba", "4a", 0, 0, 0], ["Ba", "4c", 0, 0.2156, 0.25], ["Zn", "4c", 0, 0.4057, 0.25], ["Zn", "8f", 0, 0.1693, 0.6139], ["Zn", "8f", 0, 0.3527, 0.5023], ["In", "4c", 0, 0.5651, 0.25]], "relaxed_in": "r²SCAN", "starting_structure": "a guess, made by putting other elements into a known structure and scaling its cell"}, "values": {"filled_shells": {"Ba 5p": {"electrons_per_atom": 6.0, "centre_eV": -13.67, "lower_mark_eV": -13.9, "upper_mark_eV": -13.4}, "Zn 3d": {"electrons_per_atom": 10.0, "centre_eV": -7.34, "lower_mark_eV": -7.7, "upper_mark_eV": -7.0}, "In 5s": {"electrons_per_atom": 1.7, "centre_eV": -5.25, "lower_mark_eV": -7.1, "upper_mark_eV": -2.4}, "In 5p": {"electrons_per_atom": 3.2, "centre_eV": -1.5, "lower_mark_eV": -5.8, "upper_mark_eV": -0.2}}, "states_at_the_fermi_level_per_eV_per_atom": 0.77, "mean_states_per_eV_per_atom_in_ranges_from_the_fermi_level": {"−1.5 to 0 eV": 0.51, "−0.3 to 0 eV": 0.67, "0 to 0.3 eV": 0.69, "0 to 1.5 eV": 0.49}, "shares_at_the_fermi_level_percent": {"Ba 5d": 42, "In 5p": 19, "Zn 3d": 1, "In 5s": 1, "the rest": 38}, "states_at_the_fermi_level_per_eV_per_atom_of_its_element": {"Ba 5d": 1.28, "Zn 3d": 0.008, "In 5s": 0.038, "In 5p": 1.15}}, "ground_state": {"method": "r²SCAN", "program": "our DFT code", "energy_above_hull_meV_per_atom": 112, "magnetic_order": "none"}, "notes_on_the_results": {"notes": ["Within 1.5 eV of the Fermi level the density of states, per eV and atom and averaged over about 0.1 eV, is highest (0.77) at the Fermi level. It stays above half of that from −1.18 to +1.18 eV. Within 1.5 eV of the Fermi level it is lowest (0.28) at the lower end of that range."]}, "run_times": {"this_property": ["Our DFT code, r²SCAN single point with density of states, 2 runs (16 atoms, 256 k-points, 1,575-point k-mesh for the density of states): 2.2 to 2.3 min each on 16 vCPUs (Intel Xeon).", "Of these, the runs added for the analysis of the shells (methods run: r²SCAN) used 37 vCPU-minutes.", "Of these, the runs added for the analysis of the Fermi level (methods run: r²SCAN) used 36 vCPU-minutes.", "A calculation may also rest on runs that weren't added for it."]}}